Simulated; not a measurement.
{"formula": "Cs2KMnF6", "space_group": "Fm-3m", "property": "the elastic constants, and the bulk, shear and Young's moduli", "method": {"name": "small strains, starting from the crystal as relaxed in BEEF-vdW", "program": "VASP 6.6.1", "run_in": "BEEF-vdW", "as_run": ["VASP strained the relaxed crystal, in BEEF-vdW."], "in_general": "The cell is strained slightly along each independent direction, its atoms are relaxed, and the elastic constants are read from the stresses, in the ground state's own method and magnetic order. The moduli are Hill's means for a dense polycrystal at 0 K. They say how a perfect crystal gives at first, and nothing of when it yields or breaks. Our DFT code, VASP or ABINIT gives the forces and stresses, and our own scripts fit the constants to them. Outside our DFT code they also relax the atoms, and they correct VASP's stress for its cutoff."}, "notes": ["VASP strained the relaxed crystal, in BEEF-vdW."], "caution": "Some of these results are doubtful; see the notes after them.", "structure": {"cell": {"a": 9.339}, "sites": [["Cs", "8c", 0.25, 0.25, 0.25], ["K", "4a", 0, 0, 0], ["Mn", "4b", 0.5, 0.5, 0.5], ["F", "24e", 0.2869, 0, 0]], "relaxed_in": "BEEF-vdW", "starting_structure": "a calculated one from the Materials Project"}, "values": {"bulk_modulus_in_GPa": null, "shear_modulus_in_GPa": null, "Young's_modulus_in_GPa": null}, "notes_on_the_results": {"notes": ["Stiffness: a strain of about 1% moves atoms by up to 0.13 Å, which gains up to 3 meV per atom, so the crystal is unstable or nearly so, and there are no reliable elastic constants.", "A linear fit to the stresses all the same gives, in GPa, C₁₁ = −10.1, C₁₂ = 47.7, C₄₄ = 13.9 (atoms relaxed under strains of about 1%, averaged over magnetic domains). By those the crystal would be mechanically unstable. These numbers may be far off, and don't count as results."]}, "run_times": {"this_calculation": ["The learned potential PET-OMat, finite-difference Hessian to precondition DFT's relaxation, 5 runs (10 atoms): 11 to 12 s each on 4 vCPUs (AMD EPYC), summing to 57 s.", "VASP, BEEF-vdW relaxation in a fixed cell for the elastic constants, 5 runs (10 atoms, 7×7×7 k-mesh, spin-polarised): from 5.3 min (2 steps) to 98 min (12 steps) on 16 vCPUs, summing to 3.5 h.", "VASP, BEEF-vdW single point for the elastic constants (10 atoms, 7×7×7 k-mesh, spin-polarised): 4.5 min on 16 vCPUs (Intel Xeon).", "Together these used 57 vCPU-hours."]}}